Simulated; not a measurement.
{"series": "Core levels of the products of the adsorption of HfCl4 on bixbyite In₂O₃(111)", "what_changes": "how the surface is ended", "about": "These values are gathered from the members' own records, and the series may have further members that aren't given here. A pair of members is compared in the methods that have both. The methods disagree on it if two put it in opposite orders, each by more than any stated margin, and it's otherwise too close to tell if one is within that margin. Signs are counted likewise. A percentage is null where the mean size is within the margin. Agreement between methods doesn't show that they're right.", "quantities": [{"quantity": "Hf 4f7/2 binding energy from the clean face's vacuum level, in eV", "methods_and_checks": ["Plane-wave PAW DFT in VASP 6.6.1, as the difference of total energies with and without a core hole, corrected on a surface for the hole's periodic images. Each functional takes the same structure, which r²SCAN+rVV10 in our DFT code relaxed, mostly from a learned potential's proposal. Each element's binding energies are tied to one measured line, so the functionals' agreement on their size shows little, and it's their changes between members that test them. The runs have a frozen core, and on our test molecules r²SCAN's 2p shifts of Al, Si, P and S were on average 6 to 7% larger than all-electron PySCF's, by up to 0.6 eV, and some metals' were off by as large a share or more. A small shift whose initial- and final-state parts nearly cancel can be off by a larger one. A member with unlike atoms of an element gives the sort that its note names. Unless the quantity names an element, that atom can be of another element from one member to the next, as the one that binds comes first. Outside metals each face has its own zero, its vacuum level, so a change of binding energy between faces includes that of their potentials, and spectra wouldn't show it as it stands. Members can differ in their site and coverage, and their own records have the known errors."], "members": [{"member": "bare bixbyite In₂O₃(111)", "note": "4f7/2 of Hf in Cl3Hf, bonded to 3 Cl, and to 3 O of the surface; its sort is unchecked against measurements", "r²SCAN": 22.17, "HSE06": 22.14, "PBEsol": 21.78}, {"member": "hydroxylated bixbyite In₂O₃(111), with 3.4 bridging OH per nm²", "note": "4f7/2 of Hf in Cl3Hf, bonded to 3 Cl, and to 3 O of the surface; its sort is unchecked against measurements", "r²SCAN": 21.11, "HSE06": 21.08, "PBEsol": 20.71}], "agreement": {"margin": 0.1, "all methods": {"on_each_member's_sign": {"agree": 2, "disagree": 0}, "on_each_pair's_order": {"agree": 1, "disagree": 0}}, "HSE06 against r²SCAN": {"on_each_member's_sign": {"agree": 2, "disagree": 0}, "on_each_pair's_order": {"agree": 1, "disagree": 0}, "mean_difference": -0.03, "mean_absolute_difference_as_percent_of_the_mean_size": 0.1, "mean_absolute_difference_in_changes_between_members_as_percent_of_their_mean_size": 0.0}, "PBEsol against r²SCAN": {"on_each_member's_sign": {"agree": 2, "disagree": 0}, "on_each_pair's_order": {"agree": 1, "disagree": 0}, "mean_difference": -0.395, "mean_absolute_difference_as_percent_of_the_mean_size": 1.8, "mean_absolute_difference_in_changes_between_members_as_percent_of_their_mean_size": 0.9}}}, {"quantity": "shift from free HfCl4's Hf bonded to 4 Cl, in eV", "methods_and_checks": ["Plane-wave PAW DFT in VASP 6.6.1, as the difference of total energies with and without a core hole, corrected on a surface for the hole's periodic images. Each functional takes the same structure, which r²SCAN+rVV10 in our DFT code relaxed, mostly from a learned potential's proposal. Each element's binding energies are tied to one measured line, so the functionals' agreement on their size shows little, and it's their changes between members that test them. The runs have a frozen core, and on our test molecules r²SCAN's 2p shifts of Al, Si, P and S were on average 6 to 7% larger than all-electron PySCF's, by up to 0.6 eV, and some metals' were off by as large a share or more. A small shift whose initial- and final-state parts nearly cancel can be off by a larger one. A member with unlike atoms of an element gives the sort that its note names. Unless the quantity names an element, that atom can be of another element from one member to the next, as the one that binds comes first. Outside metals each face has its own zero, its vacuum level, so a change of binding energy between faces includes that of their potentials, and spectra wouldn't show it as it stands. Members can differ in their site and coverage, and their own records have the known errors."], "members": [{"member": "bare bixbyite In₂O₃(111)", "note": "4f7/2 of Hf in Cl3Hf, bonded to 3 Cl, and to 3 O of the surface; counted from free HfCl4's Hf bonded to 4 Cl; its sort is unchecked against measurements", "r²SCAN": -2.1, "HSE06": -2.13, "PBEsol": -2.11}, {"member": "hydroxylated bixbyite In₂O₃(111), with 3.4 bridging OH per nm²", "note": "4f7/2 of Hf in Cl3Hf, bonded to 3 Cl, and to 3 O of the surface; counted from free HfCl4's Hf bonded to 4 Cl; its sort is unchecked against measurements", "r²SCAN": -3.16, "HSE06": -3.18, "PBEsol": -3.17}], "agreement": {"margin": 0.1, "all methods": {"on_each_member's_sign": {"agree": 2, "disagree": 0}, "on_each_pair's_order": {"agree": 1, "disagree": 0}}, "HSE06 against r²SCAN": {"on_each_member's_sign": {"agree": 2, "disagree": 0}, "on_each_pair's_order": {"agree": 1, "disagree": 0}, "mean_difference": -0.025, "mean_absolute_difference_as_percent_of_the_mean_size": 1.0, "mean_absolute_difference_in_changes_between_members_as_percent_of_their_mean_size": 0.9}, "PBEsol against r²SCAN": {"on_each_member's_sign": {"agree": 2, "disagree": 0}, "on_each_pair's_order": {"agree": 1, "disagree": 0}, "mean_difference": -0.01, "mean_absolute_difference_as_percent_of_the_mean_size": 0.4, "mean_absolute_difference_in_changes_between_members_as_percent_of_their_mean_size": 0.0}}}, {"quantity": "Cl 2p3/2 binding energy from the clean face's vacuum level, in eV", "methods_and_checks": ["Plane-wave PAW DFT in VASP 6.6.1, as the difference of total energies with and without a core hole, corrected on a surface for the hole's periodic images. Each functional takes the same structure, which r²SCAN+rVV10 in our DFT code relaxed, mostly from a learned potential's proposal. Each element's binding energies are tied to one measured line, so the functionals' agreement on their size shows little, and it's their changes between members that test them. The runs have a frozen core, and on our test molecules r²SCAN's 2p shifts of Al, Si, P and S were on average 6 to 7% larger than all-electron PySCF's, by up to 0.6 eV, and some metals' were off by as large a share or more. A small shift whose initial- and final-state parts nearly cancel can be off by a larger one. A member with unlike atoms of an element gives the sort that its note names. Unless the quantity names an element, that atom can be of another element from one member to the next, as the one that binds comes first. Outside metals each face has its own zero, its vacuum level, so a change of binding energy between faces includes that of their potentials, and spectra wouldn't show it as it stands. Members can differ in their site and coverage, and their own records have the known errors."], "members": [{"member": "bare bixbyite In₂O₃(111)", "note": "2p3/2 of Cl, bonded to 2 In of the surface; its sort is unchecked against measurements", "r²SCAN": 203.32, "HSE06": 203.28, "PBEsol": 203.37}, {"member": "hydroxylated bixbyite In₂O₃(111), with 3.4 bridging OH per nm²", "note": "2p3/2 of Cl, bonded to In of the surface; its sort is unchecked against measurements", "r²SCAN": 202.05, "HSE06": 202.01, "PBEsol": 202.1}], "agreement": {"margin": 0.1, "all methods": {"on_each_member's_sign": {"agree": 2, "disagree": 0}, "on_each_pair's_order": {"agree": 1, "disagree": 0}}, "HSE06 against r²SCAN": {"on_each_member's_sign": {"agree": 2, "disagree": 0}, "on_each_pair's_order": {"agree": 1, "disagree": 0}, "mean_difference": -0.04, "mean_absolute_difference_as_percent_of_the_mean_size": 0.0, "mean_absolute_difference_in_changes_between_members_as_percent_of_their_mean_size": 0.0}, "PBEsol against r²SCAN": {"on_each_member's_sign": {"agree": 2, "disagree": 0}, "on_each_pair's_order": {"agree": 1, "disagree": 0}, "mean_difference": 0.05, "mean_absolute_difference_as_percent_of_the_mean_size": 0.0, "mean_absolute_difference_in_changes_between_members_as_percent_of_their_mean_size": 0.0}}}, {"quantity": "shift from free HfCl4's Cl bonded to Hf, in eV", "methods_and_checks": ["Plane-wave PAW DFT in VASP 6.6.1, as the difference of total energies with and without a core hole, corrected on a surface for the hole's periodic images. Each functional takes the same structure, which r²SCAN+rVV10 in our DFT code relaxed, mostly from a learned potential's proposal. Each element's binding energies are tied to one measured line, so the functionals' agreement on their size shows little, and it's their changes between members that test them. The runs have a frozen core, and on our test molecules r²SCAN's 2p shifts of Al, Si, P and S were on average 6 to 7% larger than all-electron PySCF's, by up to 0.6 eV, and some metals' were off by as large a share or more. A small shift whose initial- and final-state parts nearly cancel can be off by a larger one. A member with unlike atoms of an element gives the sort that its note names. Unless the quantity names an element, that atom can be of another element from one member to the next, as the one that binds comes first. Outside metals each face has its own zero, its vacuum level, so a change of binding energy between faces includes that of their potentials, and spectra wouldn't show it as it stands. Members can differ in their site and coverage, and their own records have the known errors."], "members": [{"member": "bare bixbyite In₂O₃(111)", "note": "2p3/2 of Cl, bonded to 2 In of the surface; counted from free HfCl4's Cl bonded to Hf; its sort is unchecked against measurements", "r²SCAN": -2.8, "HSE06": -2.87, "PBEsol": -2.77}, {"member": "hydroxylated bixbyite In₂O₃(111), with 3.4 bridging OH per nm²", "note": "2p3/2 of Cl, bonded to In of the surface; counted from free HfCl4's Cl bonded to Hf; its sort is unchecked against measurements", "r²SCAN": -4.08, "HSE06": -4.14, "PBEsol": -4.04}], "agreement": {"margin": 0.1, "all methods": {"on_each_member's_sign": {"agree": 2, "disagree": 0}, "on_each_pair's_order": {"agree": 1, "disagree": 0}}, "HSE06 against r²SCAN": {"on_each_member's_sign": {"agree": 2, "disagree": 0}, "on_each_pair's_order": {"agree": 1, "disagree": 0}, "mean_difference": -0.065, "mean_absolute_difference_as_percent_of_the_mean_size": 1.9, "mean_absolute_difference_in_changes_between_members_as_percent_of_their_mean_size": 0.8}, "PBEsol against r²SCAN": {"on_each_member's_sign": {"agree": 2, "disagree": 0}, "on_each_pair's_order": {"agree": 1, "disagree": 0}, "mean_difference": 0.035, "mean_absolute_difference_as_percent_of_the_mean_size": 1.0, "mean_absolute_difference_in_changes_between_members_as_percent_of_their_mean_size": 0.8}}}, {"quantity": "shift from the substrate's own line, of a surface atom that the species has changed, in eV", "methods_and_checks": ["Plane-wave PAW DFT in VASP 6.6.1, as the difference of total energies with and without a core hole, corrected on a surface for the hole's periodic images. Each functional takes the same structure, which r²SCAN+rVV10 in our DFT code relaxed, mostly from a learned potential's proposal. Each element's binding energies are tied to one measured line, so the functionals' agreement on their size shows little, and it's their changes between members that test them. The runs have a frozen core, and on our test molecules r²SCAN's 2p shifts of Al, Si, P and S were on average 6 to 7% larger than all-electron PySCF's, by up to 0.6 eV, and some metals' were off by as large a share or more. A small shift whose initial- and final-state parts nearly cancel can be off by a larger one. A member with unlike atoms of an element gives the sort that its note names. Unless the quantity names an element, that atom can be of another element from one member to the next, as the one that binds comes first. Outside metals each face has its own zero, its vacuum level, so a change of binding energy between faces includes that of their potentials, and spectra wouldn't show it as it stands. Members can differ in their site and coverage, and their own records have the known errors."], "members": [{"member": "bare bixbyite In₂O₃(111)", "note": "3d5/2 of surface In bonded to 5 O, and to Cl of the species; the mean of 1 at -0.08 and 3 at 0.47 in r²SCAN; its sort is unchecked against measurements", "r²SCAN": 0.33, "HSE06": 0.33, "PBEsol": 0.31}, {"member": "hydroxylated bixbyite In₂O₃(111), with 3.4 bridging OH per nm²", "note": "3d5/2 of surface In bonded to 4 O, and to Cl of the species; its sort is unchecked against measurements", "r²SCAN": 0.55, "HSE06": 0.54, "PBEsol": 0.49}], "agreement": {"margin": 0.1, "all methods": {"on_each_member's_sign": {"agree": 2, "disagree": 0}, "on_each_pair's_order": {"agree": 1, "disagree": 0}}, "HSE06 against r²SCAN": {"on_each_member's_sign": {"agree": 2, "disagree": 0}, "on_each_pair's_order": {"agree": 1, "disagree": 0}, "mean_difference": -0.005, "mean_absolute_difference_as_percent_of_the_mean_size": 1.1, "mean_absolute_difference_in_changes_between_members_as_percent_of_their_mean_size": 4.5}, "PBEsol against r²SCAN": {"on_each_member's_sign": {"agree": 2, "disagree": 0}, "on_each_pair's_order": {"agree": 1, "disagree": 0}, "mean_difference": -0.04, "mean_absolute_difference_as_percent_of_the_mean_size": 9.1, "mean_absolute_difference_in_changes_between_members_as_percent_of_their_mean_size": 18.2}}}]}